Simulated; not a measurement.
{"formula": "Sc4AgAu2Zn", "space_group": "R-3m", "property": "Mössbauer parameters", "of": {"nucleus": "197Au"}, "method": {"name": "r²SCAN", "program": "dft", "known_error": "Those of linear gold(I) were 11 to 38% too small, and those of square-planar gold(III) up to 1.9 mm/s off, most of all where the measured one is near zero."}, "notes": ["Spin–orbit coupling is left out, which can move the gradients at and beside Au. In our tests it moved some heavy elements' by next to nothing, and Bi's in Bi₂Se₃ by over half.", "The line was fitted to shifts from −1.47 to +2.45 mm/s, so one outside that range may be further off."], "values": {"sites": {"Au": {"isomer_shift_mm_per_s": null, "quadrupole_splitting_mm_per_s": 0.06}}}, "structure": {"cell": {"a": 4.772, "c": 23.418}, "sites": [["Sc", "6c", 0, 0, 0.126], ["Sc", "6c", 0, 0, 0.3762], ["Ag", "3a", 0, 0, 0], ["Au", "6c", 0, 0, 0.2483], ["Zn", "3b", 0, 0, 0.5]], "relaxed_in": "r²SCAN", "starting_structure": "a calculated one from the Alexandria database"}, "ground_state": {"method": "r²SCAN", "program": "dft", "energy_above_hull_meV_per_atom": 13, "magnetic_order": "none"}, "notes_on_the_results": {"notes": ["The parameters are for atoms at rest. Velocities are for the γ ray of 77.3 keV. The splitting has the sign of eQVzz, for the ground level's tabulated quadrupole moment Q of +547 mb (Stone, IAEA, INDC(NDS)-0833, 2021).", "At Au the isomer shift comes out as +5.54 mm/s.", "At Au, a coarser mesh of k-points changes the quadrupole splitting by 0.02 mm/s.", "So its gradient, in 10²¹ V/m², isn't given as a value: Vzz = +0.54 along c (towards a neighbouring Sc) and η = 0.", "By Löwdin's projections in the DFT code, Au's d orbitals hold 9.57 electrons, and dxy + dx²−y² − (dxz + dyz)/2 − dz² is 0.00, with z along the axis of Vzz. These counts move charge from anions to cations, so they compare only between sites with like neighbours, and to about 0.03 electron. A positive imbalance makes Vzz more positive, but uneven p orbitals, which aren't counted, often outweigh it.", "The isomer shift is against a source in Pt, from the density at the nucleus by a straight line that is fitted to the measured shifts of 12 sites. It misses those by nearly a fifth of their range, so the shift isn't given as a value."]}, "run_times": {"this_property": ["r²SCAN single point with electric field gradients (8 atoms, 2,916 k-points): 2.4 min on 4 vCPUs (Intel Xeon).", "r²SCAN single point with electric field gradients on a coarser k-mesh as a check (8 atoms, 1,323 k-points): 69 s on 4 vCPUs (Intel Xeon).", "r²SCAN single point (8 atoms, 784 k-points): 29 s on 4 vCPUs (AMD EPYC).", "Together these used 16 vCPU-minutes."]}}